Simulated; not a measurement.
{"formula": "Mn2InTaO6", "space_group": "R3", "property": "relaxed structure and formation energy", "method": {"name": "r²SCAN+U (U = 1.7 eV on Mn)", "program": "dft", "known_error": "On oxides and halides with a U in our tests, it missed measured formation enthalpies by 0.03 eV per atom and volumes by 1% on average. Its competing phases and elements may have used any of our builds. Put on one zero, their energies agreed within 0.13 meV per atom in nine of ten, but about one magnetic run in fifty ended in another state."}, "notes": ["A learned potential took the relaxation's first steps, and DFT finished it. No distortion of lower symmetry was looked for, except any that an order of spins or orbitals brings, so the crystal may be unstable against one.", "The values with spin–orbit coupling rest on a further run, with no atom moved and the spins started along c. All the others leave it out.", "The hull is built from a list of measured and predicted phases of these elements, in the same method. Most of those were relaxed by a learned potential and then loosely by DFT, which in a few left the potential's cell as it was.", "The energies of the metals with a U, and of O₂, F₂ and Cl₂, each have a shift that is fitted to measured formation enthalpies.", "A label such as Mn1 counts that element's sites, in the structure's order.", "Our list of phases has no other structure of this formula, so none was compared.", "In our tests on oxides of divalent Mn or Ni, the gap in r²SCAN with a U was mostly too narrow, by up to 1.8 eV.", "r²SCAN+U can choose the wrong magnetic order, or give one to a crystal that really has none."], "values": {"formation_energy_eV_per_atom": -2.429, "energy_above_hull_meV_per_atom": 21, "band_gap_eV": 2.78, "gap_is_direct": false, "least_direct_gap_eV": 2.84, "density_g_per_cm3": 6.99, "volume_Å3_per_atom": 11.92, "magnetic_order": "ferrimagnetic", "kind_of_order_is_decided_in_this_method": true, "net_moment_μB_per_formula_unit": 0.0, "formation_energy_with_spin_orbit_eV_per_atom": -2.427, "band_gap_with_spin_orbit_eV": 2.77, "dimensions_of_bonding": 3, "is_polar": true, "nearest_neighbours_Å": {"Ta–O": 1.95, "Mn–O": 2.09, "In–O": 2.11}, "neighbours": {"Mn1": "6 O (3 at 2.14 and 3 at 2.31 Å) [MnO₆ octahedron, angles 71 to 109°]", "Mn2": "6 O (3 at 2.09 and 3 at 2.39 Å) [MnO₆ octahedron, uneven bonds, angles 76 to 112°]", "In": "6 O (3 at 2.11 and 3 at 2.24 Å) [InO₆ octahedron, angles 82 to 100°]", "Ta": "6 O (3 at 1.95 and 3 at 2.05 Å) [TaO₆ octahedron, angles 82 to 98°]", "O1": "1 Ta at 1.95 Å, 2 Mn at 2.14 and 2.39 Å and 1 In at 2.24 Å", "O2": "1 Ta at 2.05 Å, 2 Mn at 2.09 and 2.31 Å and 1 In at 2.11 Å"}, "shortest_distances_of_other_pairs_Å": {"Mn–Ta": 3.05, "Mn–In": 3.14, "Mn–Mn": 3.88, "In–Ta": 3.89}, "lowest_mixture_of_other_formulas": [{"formula": "Mn4Ta2O9", "space_group": "P-3c1", "share_of_atoms": 0.75, "formation_energy_eV_per_atom": -2.62, "structure_is_from": "the Materials Project"}, {"formula": "In2O3", "space_group": "Ia-3", "share_of_atoms": 0.25, "formation_energy_eV_per_atom": -1.94, "structure_is_from": "the Materials Project"}], "energy_above_that_mixture_meV_per_atom": 21}, "structure": {"cell": {"a": 5.389, "c": 14.215}, "sites": [["Mn", "3a", 0, 0, 0], ["Mn", "3a", 0, 0, 0.4966], ["In", "3a", 0, 0, 0.7178], ["Ta", "3a", 0, 0, 0.2148], ["O", "9b", 0.0001, 0.3727, 0.9484], ["O", "9b", 0.0539, 0.6829, 0.7868]], "relaxed_in": "r²SCAN+U (U = 1.7 eV on Mn)", "before_relaxation": {"source": "a calculated one from the Alexandria database", "space_group": "R3", "cell": {"a": 5.445, "c": 14.418}, "sites": [["Mn", "3a", 0, 0, 0], ["Mn", "3a", 0, 0, 0.4976], ["In", "3a", 0, 0, 0.7168], ["Ta", "3a", 0, 0, 0.2129], ["O", "9b", 0.0008, 0.373, 0.946], ["O", "9b", 0.0539, 0.6819, 0.785]]}}, "notes_on_the_results": {"notes": ["Through its 6 O, Mn1 shares a face with 1 Ta, edges with 3 In, and corners with 6 Mn (Mn–O–Mn 121 to 124°) and 3 Ta. Through its 6 O, Mn2 shares a face with 1 In, edges with 3 Ta, and corners with 6 Mn (Mn–O–Mn 121 to 124°) and 3 In. Through its 6 O, In shares a face with 1 Mn, edges with 3 Mn, and corners with 3 Mn and 6 Ta. Through its 6 O, Ta shares a face with 1 Mn, edges with 3 Mn, and corners with 3 Mn and 6 In.", "The formation energy is relative to Mn's fitted energy, tetragonal In, bcc Ta and O₂'s fitted energy.", "Occupations of the d shells' natural orbitals, out of 1 for each spin, with U = 1.7 eV on Mn: Mn1, majority 1.00 × 2, 0.99 × 3 and minority 0.08 × 2, 0.04, 0.03 × 2; Mn2, majority 1.00 × 2, 0.99 × 3 and minority 0.09 × 2, 0.04, 0.03 × 2.", "The band gap is indirect, from a point near k = (0, 0, 0.68) to Γ. Both edges of the gap belong to the spin of the negative moments. The least direct gap within one spin lies at Γ. Here k is in the reciprocal axes of the conventional cell."]}, "run_times": {"relaxation_and_ground_state": ["The learned potential PET-OMat, first guess at the structure, which DFT may not use (10 atoms): 9 s on 4 vCPUs (AMD EPYC).", "r²SCAN+U single point, 7 runs (spin-polarised): from 9 s (10 atoms, 4×4×4 k-mesh, light settings) to 29 s (10 atoms, 7×7×7 k-mesh) on 4 vCPUs (AMD EPYC), summing to 2.0 min.", "r²SCAN+U single point, 4 runs (20 atoms, 32 k-points, spin-polarised, light settings): 8 to 12 s each on 16 vCPUs (AMD EPYC), summing to 40 s.", "r²SCAN+U relaxation (10 atoms, 98 k-points, spin-polarised, 7 steps): 12 s on 16 vCPUs (AMD EPYC).", "r²SCAN+U single point with band energies, 3 runs (10 atoms, 7×7×7 k-mesh, spin-polarised): from 9 s (bands at 10 k-points) to 17 s (bands at 92 k-points) on 16 vCPUs (AMD EPYC), summing to 37 s.", "r²SCAN+U single point with band energies (10 atoms, 4×4×4 k-mesh, bands at 14 k-points, spin-polarised): 12 s on 4 vCPUs (AMD EPYC).", "r²SCAN+U+SOC single point with band energies (10 atoms, 4×4×4 k-mesh, bands at 14 k-points): 10 s on 16 vCPUs (AMD EPYC).", "Together these used 36 vCPU-minutes."]}}